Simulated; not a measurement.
{"formula": "K2CaPaSe4", "space_group": "P2/m", "property": "relaxed structure and formation energy", "method": {"name": "r²SCAN+rVV10", "program": "dft", "known_error": "On compounds of Pa to Cm in our tests, with or without rVV10, it missed over 50 measured formation enthalpies by 0.07 to 0.08 eV per atom and 147 volumes by 2.2% on average. Its competing phases and elements may have used any of our builds. Put on one zero, their energies agreed within 0.13 meV per atom in nine of ten, but about one magnetic run in fifty ended in another state."}, "notes": ["A learned potential took the relaxation's first steps, and DFT finished it. No distortion of lower symmetry was looked for, except any that an order of spins or orbitals brings, so the crystal may be unstable against one.", "The values with spin–orbit coupling rest on a further run, with no atom moved and the spins started along c. All the others leave it out. With Pa to Cm we haven't tested the coupling's effect on the formation energy against measurement, and it can differ much between functionals and between programs.", "The hull is built from a list of measured and predicted phases of these elements, in the same method. Most of those were relaxed by a learned potential and then loosely by DFT, which in a few left the potential's cell as it was.", "In our tests the cohesive energies of Th to Cm missed by up to 1 eV per atom.", "A label such as K1 counts that element's sites, in the structure's order.", "The formation energy is relative to bcc K, fcc Ca, tetragonal Pa and trigonal Se.", "Our list of phases has no other structure of this formula, so none was compared.", "Few compounds of Pa have been made, so a missing competing phase is likelier than usual.", "A partly filled 5f shell has several states in r²SCAN, and a calculation can end in one that is up to 0.1 eV per atom above the lowest, with another gap and another ranking of the magnetic orders.", "The moments on protactinium are the spins alone, without the orbital moment, which opposes the spin and is usually as large or larger. The real moments on protactinium, and their order, may be quite different, or they may vanish.", "Protactinium has no stable isotope, so this crystal is radioactive.", "Its gap is called direct or indirect in the zone of the magnetic cell, which is twice as large as the crystal's primitive cell and folds its bands. r²SCAN puts the filled 5f levels of protactinium too high and the empty ones too low, so the real gap may be much wider than r²SCAN's.", "With spin–orbit coupling a gap in r²SCAN+rVV10 is usually too narrow, so it needn't be nearer the real one than the gap without.", "r²SCAN+rVV10 can choose the wrong magnetic order, or give one to a crystal that really has none."], "values": {"formation_energy_eV_per_atom": -1.828, "energy_above_hull_meV_per_atom": 3, "cohesive_energy_eV_per_atom": 4.54, "band_gap_eV": 0.82, "gap_is_direct": true, "least_direct_gap_eV": 0.82, "density_g_per_cm3": 4.65, "volume_Å3_per_atom": 29.72, "magnetic_order": "antiferromagnetic", "kind_of_order_is_decided_in_this_method": true, "net_moment_μB_per_formula_unit": 0.0, "formation_energy_with_spin_orbit_eV_per_atom": -1.826, "band_gap_with_spin_orbit_eV": 0.67, "dimensions_of_bonding": 3, "is_polar": false, "nearest_neighbours_Å": {"Pa–Se": 2.84, "Ca–Se": 2.97, "K–Se": 3.24}, "neighbours": {"K1": "6 Se (4 at 3.32 and 2 at 3.36 Å) [KSe₆ octahedron, angles 81 to 99°]", "K2": "6 Se (2 at 3.24 and 4 at 3.27 Å) [KSe₆ octahedron, angles 79 to 101°]", "Ca": "6 Se at 2.97 Å [CaSe₆ octahedron, angles 85 to 95°]", "Pa": "6 Se (2 at 2.84 and 4 at 2.91 Å) [PaSe₆ octahedron, angles 85 to 95°]", "Se1": "1 Pa at 2.84 Å, 2 Ca at 2.97 Å and 3 K (2 at 3.27 and 1 at 3.36 Å)", "Se2": "2 Pa at 2.91 Å, 1 Ca at 2.97 Å and 3 K (1 at 3.24 and 2 at 3.32 Å)"}, "lowest_mixture_of_other_formulas": [{"formula": "K2PaSe3", "space_group": "C2/m", "share_of_atoms": 0.75, "formation_energy_eV_per_atom": -1.662, "structure_is_from": "Alexandria"}, {"formula": "CaSe", "space_group": "Fm-3m", "share_of_atoms": 0.25, "formation_energy_eV_per_atom": -2.337, "structure_is_from": "the Materials Project"}], "energy_above_that_mixture_meV_per_atom": 3}, "structure": {"cell": {"a": 7.356, "b": 4.294, "c": 7.917, "beta": 108.06}, "sites": [["K", "1a", 0, 0, 0], ["K", "1e", 0.5, 0.5, 0], ["Ca", "1f", 0, 0.5, 0.5], ["Pa", "1g", 0.5, 0, 0.5], ["Se", "2m", 0.2482, 0, 0.7087], ["Se", "2n", 0.2715, 0.5, 0.2897]], "relaxed_in": "r²SCAN+rVV10", "before_relaxation": {"source": "a calculated one from the Alexandria database", "space_group": "P2/m", "cell": {"a": 7.435, "b": 4.304, "c": 8.045, "beta": 107.8}, "sites": [["K", "1a", 0, 0, 0], ["K", "1e", 0.5, 0.5, 0], ["Ca", "1f", 0, 0.5, 0.5], ["Pa", "1g", 0.5, 0, 0.5], ["Se", "2m", 0.2494, 0, 0.7056], ["Se", "2n", 0.2742, 0.5, 0.2932]]}}, "notes_on_the_results": {"notes": ["Through its 6 Se, Ca shares edges with 2 Ca and 4 Pa. Through its 6 Se, Pa shares edges with 4 Ca and 2 Pa. That count leaves out K."]}, "run_times": {"relaxation_and_ground_state": ["The learned potential PET-MAD, first guess at the structure, which DFT may not use (8 atoms): 11 s on 4 vCPUs (AMD EPYC).", "r²SCAN+rVV10 single point, 5 runs (8 atoms): from 13 s (80 k-points, light settings) to 39 s (36 k-points, spin-polarised) on 4 vCPUs (Intel Xeon), summing to 2.3 min.", "r²SCAN+rVV10 single point (16 atoms, 40 k-points, spin-polarised, light settings): 12 s on 16 vCPUs (Intel Xeon).", "r²SCAN+rVV10 relaxation, 2 runs (spin-polarised): 91 s (16 atoms, 40 k-points, 4 steps) and 2.2 min (8 atoms, 168 k-points, 6 steps) on 16 vCPUs (Intel Xeon).", "r²SCAN+rVV10 single point, 9 runs (spin-polarised): from 17 s (16 atoms, 40 k-points, light settings) to 80 s (8 atoms, 192 k-points) on 16 vCPUs (Intel Xeon), summing to 5.2 min.", "r²SCAN+rVV10 single point with band energies, 3 runs (16 atoms, spin-polarised): from 40 s (90 k-points, bands at 47 k-points) to 94 s (90 k-points, bands at 104 k-points) on 16 vCPUs, summing to 3.0 min.", "r²SCAN+rVV10+SOC single point with band energies, 2 runs (16 atoms, 36 k-points): 42 s (bands at 12 k-points) and 71 s (with a search for the band edges over many further k-points) on 16 vCPUs (Intel Xeon).", "Together these used 3.9 vCPU-hours."]}}